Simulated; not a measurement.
{"formula": "ScPdPtAu", "space_group": "I-4m2", "property": "orbital make-up of the electronic states", "method": {"name": "r²SCAN, with Löwdin's projections of the states", "program": "our DFT code", "known_error": "In our tests on 61 crystals, our DFT code and VASP agreed within 0.05 eV on a centre and 1 point on a share nine times in ten, but another choice of orbitals often changes a share by 10 to 60% of itself, and typically moves a centre by 0.1 eV, or by 0.3 for an early metal's d and 0.7 for a metal's p."}, "notes": ["Our DFT code projects the states on free atoms' orbitals, made orthogonal by Löwdin's method, and our own script averages over energy, so counts and shares are approximate.", "A shell's centre is the mean energy of the middle 80% of its filled states, over all its element's atoms, and its marks are the means around their 10% and 90% points. Its count includes its share of the bonds, so a formally empty shell has one too.", "Energies are from the Fermi level, and states are counted down to −12 eV, or −17 for Sc 3d. A shell may have gaps between its marks, so its centre is a mean and needn't be a level. Weight in a distant band can pull a mark far out, and the centre too.", "Densities of states are of both spins, and are converged to about 5%, except beside narrow peaks and in dips. Those at the Fermi level are averaged over about 0.1 eV, so beside a steep edge they take in its tail.", "The d shell of Sc is wide enough to take in part of the neighbours' states, so its weight in the filled states and at the Fermi level can be too high.", "These states are calculated without spin–orbit coupling, which would split Au 5d and Pt 5d."], "caution": "Some of these results are doubtful; see the notes after them.", "structure": {"cell": {"a": 4.1, "c": 7.856}, "sites": [["Sc", "2a", 0, 0, 0], ["Pd", "2c", 0, 0.5, 0.25], ["Pt", "2d", 0, 0.5, 0.75], ["Au", "2b", 0, 0, 0.5]], "relaxed_in": "r²SCAN", "starting_structure": "a calculated one from the Alexandria database"}, "values": {"filled_shells": {"Sc 3d": {"electrons_per_atom": 1.8, "centre_eV": -2.8, "lower_mark_eV": -5.8, "upper_mark_eV": -0.5}, "Pd 4d": {"electrons_per_atom": 9.3, "centre_eV": -2.81, "lower_mark_eV": -5.1, "upper_mark_eV": -1.3}, "Pt 5d": {"electrons_per_atom": 9.1, "centre_eV": -2.92, "lower_mark_eV": -5.3, "upper_mark_eV": -1.2}, "Au 5d": {"electrons_per_atom": 9.6, "centre_eV": -4.77, "lower_mark_eV": -5.8, "upper_mark_eV": -2.1}}, "states_at_the_fermi_level_per_eV_per_atom": 0.3, "mean_states_per_eV_per_atom_in_ranges_from_the_fermi_level": {"−1.5 to 0 eV": 0.78, "−0.3 to 0 eV": 0.34, "0 to 0.3 eV": 0.28, "0 to 1.5 eV": 0.36}, "shares_at_the_fermi_level_percent": {"Sc 3d": 34, "Pt 5d": 11, "Pd 4d": 10, "Au 5d": 4, "the rest": 40}, "states_at_the_fermi_level_per_eV_per_atom_of_its_element": {"Sc 3d": 0.41, "Pd 4d": 0.12, "Pt 5d": 0.14, "Au 5d": 0.049}}, "ground_state": {"method": "r²SCAN", "program": "our DFT code", "energy_above_hull_meV_per_atom": 41, "magnetic_order": "none"}, "notes_on_the_results": {"notes": ["Within 1.5 eV of the Fermi level the density of states, per eV and atom and averaged over about 0.1 eV, is highest (1.47) at −1.30 eV. Within 1.5 eV of the Fermi level it is lowest (0.28) at +0.30 eV.", "The rest of the states lies in shells that aren't named, such as most elements' outer s, or in no orbital, as between the atoms. At the Fermi level it is so large that the named shells are a poor description. Most metals' empty p shells aren't projected on, so their neighbours' counts and shares take in part of that weight."]}, "run_times": {"this_property": ["Our DFT code, r²SCAN single point with density of states (4 atoms, 10×10×10 k-mesh, 18×18×18 k-mesh for the density of states): 33 s on 4 vCPUs (AMD EPYC)."]}}